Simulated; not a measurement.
{"material": "amorphous SiO₂/largely crystalline HfO₂ with an oxide layer of 50% Ce and 50% Sn", "family": "dipole layers between amorphous silica and largely crystalline hafnia", "design": {"dopant": "Sn", "codopant": "Ce", "share": 50}, "added_cations_1e14_per_cm2": {"Ce": 3.63, "Sn": 3.63}, "method": "Learned potentials made this structure. NEP89 quenched the two films, and PET-MAD relaxed them, and then, with every mass set to 25 u, melted the middle of the stack at 5000 K, held it at 3200 K for 4.5 ps, cooled it to 1400 K in 9 ps and then to 100 K, and relaxed it. r²SCAN at 500 eV (PAW, Γ point, dipole correction) then relaxed it for up to 12 steps, towards 0.12 eV/Å. Atoms tagged 0 stayed where the potentials put them, and those tagged 2 moved as one body. The undoped stacks' and crystalline oxides' values were calculated beforehand in the DFT code, with the same PAW files. A threshold shift is the vacuum step of a blank, which is the same stack with a layer of HfO₂, less this stack's.", "check_against_measurements": "This method missed its check: for six elements, differences between mean shifts were 0.32 V off, where 0.25 was allowed and predicting no change gives 0.44. That supports a large change's direction, and not its size. The other quantities are unchecked. No measured shift was compared for Ce. No measured shift was compared for Sn.", "limits": "There is no silicon channel, gate metal or fixed charge, and the layer was put at the interface by hand. The potentials have no explicit long-range electrostatics. PET-MAD's energies favour large dipoles more than r²SCAN's do, so it probably exaggerates differences between layers. The slab's free faces can set its gap. The melt's height is fixed by an assumed volume for each oxide, which the added thickness mostly repeats.", "note": "This is one small glass. Its step scatters from glass to glass by 0.6 to 1.2 V, depending on the layer, so only the mean of many is a prediction. A state's shares are as the DFT code divides it among the atoms, and another division would give other shares.", "zero_of_the_shifts": "The blank only adds HfO₂ to HfO₂, which should shift nothing, yet its vacuum step lies 0.26 ± 0.05 V from that of the stack with no layer, for an unknown cause. So the zero of these shifts is unsure by about that much, and those from the blank were mostly more negative than the measured ones.", "threshold_shift_of_all_cells_V": {"mean": -0.331, "standard_error": 0.055, "cells": 119, "mean_from_the_stack_with_no_layer": -0.073}, "r2SCAN": {"vacuum_step_hafnia_less_silica_eV": -0.311, "slab_gap_eV": 1.078, "highest_filled_state_shares": {"O": 0.95, "Si": 0.0, "Hf": 0.04, "Sn": 0.0, "Ce": 0.0}, "lowest_empty_state_shares": {"O": 0.03, "Si": 0.0, "Hf": 0.0, "Sn": 0.0, "Ce": 0.97}, "threshold_shift_V": -0.86, "largest_force_left_eV_per_angstrom": 0.072, "dopants": {"Ce": {"effective_coordination_number": 5.28, "oxygen_bond_angstrom": 2.251, "share_of_its_oxygens_on_Si": 0.35, "share_of_its_oxygens_on_Hf": 0.35}, "Sn": {"effective_coordination_number": 4.9, "oxygen_bond_angstrom": 2.039, "share_of_its_oxygens_on_Si": 0.29, "share_of_its_oxygens_on_Hf": 0.47}}, "Si_O_Si_bridges": 43, "oxygens_on_one_Si": 10, "O_O_bonds": 0}, "structure_from_the_learned_potentials": {"cell_angstrom": [10.5, 10.5, 29.0], "elements": "O O O O O Si Si O O O O O O O Si O O Si O O O Si Si Si Si O O Si O O O Si O Si O O O O O O O Si O O O Si O Si O O Si Si O O Si O Si O O Si Si O O O Si O Si O O Si O Si Hf Hf Hf Hf Hf O O O O Hf O O Hf O Hf Hf Hf O O O O Hf O Hf O O O O O O O O O O O O O O O Hf Hf O Hf O Hf O O O Hf O Hf O O O O Hf O Hf O Hf Hf Hf O O O O O O O O O Hf Sn O O O Ce O O Sn O O O O Ce O Ce Sn O Ce O O O Sn O O", "tags": "111011110011111000011110100010110000011011011000010000010010110001100001212121212122212122111222111222212211211212212212111122111111212212212211111111111111111111111111", "positions_angstrom": [[5.004, 7.454, 11.222], [2.501, 7.546, 10.358], [1.905, 4.573, 9.981], [6.349, 4.383, 5.632], [6.804, 8.967, 9.216], [7.726, 8.412, 15.241], [3.141, 4.755, 10.979], [9.137, 8.877, 14.579], [3.03, 7.819, 5.984], [0.044, 4.913, 8.363], [0.124, 0.32, 9.788], [7.847, 3.004, 11.671], [7.96, 0.733, 9.983], [4.308, 5.27, 9.97], [3.397, 7.425, 11.731], [4.617, 9.996, 6.153], [5.6, 1.878, 5.638], [1.66, 4.864, 8.419], [2.139, 3.711, 7.387], [7.736, 9.528, 11.867], [6.409, 5.202, 11.449], [6.328, 3.57, 11.543], [2.471, 8.792, 9.301], [7.954, 4.515, 5.896], [5.592, 6.137, 10.425], [3.749, 8.804, 8.333], [10.024, 2.492, 7.318], [2.183, 3.877, 5.766], [5.94, 2.904, 10.107], [4.959, 3.397, 7.712], [7.83, 4.634, 18.29], [8.73, 1.945, 10.752], [3.728, 3.622, 5.336], [8.817, 10.15, 6.033], [9.662, 0.844, 5.301], [1.021, 2.878, 5.17], [1.15, 9.013, 8.331], [4.452, 0.856, 11.936], [6.475, 6.426, 9.136], [2.187, 6.271, 7.824], [4.451, 6.766, 14.896], [3.388, 1.828, 11.205], [5.723, 0.973, 8.111], [9.233, 8.732, 9.827], [2.473, 9.994, 10.368], [6.803, 7.678, 8.183], [1.872, 5.429, 5.357], [10.202, 9.527, 8.815], [5.679, 7.827, 7.014], [1.818, 1.554, 11.54], [5.149, 3.364, 6.084], [10.038, 2.383, 5.69], [9.385, 9.998, 7.534], [8.171, 4.303, 7.512], [5.798, 0.552, 6.529], [3.675, 1.891, 9.583], [9.48, 3.697, 8.26], [8.848, 3.365, 5.15], [9.539, 1.423, 12.067], [4.233, 8.568, 6.819], [7.895, 9.61, 10.251], [9.31, 3.008, 9.697], [7.244, 10.468, 6.149], [8.555, 5.945, 5.38], [9.135, 7.288, 6.099], [3.058, 5.873, 12.176], [5.08, 2.273, 8.877], [8.223, 7.359, 7.458], [0.26, 7.228, 6.277], [1.817, 6.752, 6.312], [8.934, 8.699, 5.298], [1.145, 0.164, 11.068], [0.866, 1.183, 23.414], [2.474, 4.62, 19.822], [3.461, 2.933, 22.329], [10.279, 7.775, 19.724], [8.709, 6.433, 22.305], [7.336, 4.724, 14.421], [2.345, 4.682, 22.033], [1.112, 0.988, 18.552], [7.59, 4.684, 22.021], [0.175, 1.181, 16.647], [4.832, 2.937, 23.802], [7.274, 9.927, 23.839], [6.126, 1.181, 23.425], [9.81, 2.813, 18.007], [3.462, 6.435, 22.326], [2.458, 10.011, 18.276], [8.707, 9.933, 22.304], [2.018, 2.93, 23.85], [9.047, 10.072, 20.174], [8.944, 6.273, 20.236], [1.562, 10.181, 16.405], [6.126, 4.683, 23.422], [10.076, 2.932, 23.78], [0.871, 4.68, 23.415], [6.045, 6.898, 19.015], [3.002, 4.374, 15.392], [0.884, 3.36, 19.885], [4.871, 1.189, 21.843], [4.872, 8.183, 21.842], [7.275, 6.433, 23.836], [2.017, 6.433, 23.842], [6.402, 0.938, 17.87], [7.591, 8.182, 22.018], [10.118, 1.186, 21.824], [7.036, 0.798, 14.129], [3.56, 2.836, 20.27], [10.119, 8.187, 21.826], [3.811, 8.543, 17.774], [9.031, 8.168, 18.277], [6.128, 8.18, 23.42], [5.736, 5.02, 18.568], [7.274, 2.934, 23.838], [0.87, 8.184, 23.413], [1.342, 8.818, 19.284], [3.46, 9.936, 22.325], [4.83, 9.936, 23.797], [6.59, 8.39, 14.081], [2.016, 9.934, 23.846], [4.908, 1.311, 19.658], [8.695, 2.842, 20.161], [7.767, 2.508, 18.157], [6.102, 9.699, 19.652], [10.077, 6.434, 23.78], [4.83, 6.434, 23.802], [3.584, 6.388, 20.194], [7.773, 9.621, 18.503], [1.399, 2.789, 16.434], [4.687, 8.164, 19.627], [0.927, 5.972, 19.491], [9.833, 4.638, 19.312], [8.708, 2.934, 22.306], [10.161, 1.436, 19.738], [2.343, 1.185, 22.03], [10.119, 4.681, 21.828], [3.732, 1.271, 17.977], [2.346, 8.187, 22.032], [4.869, 4.688, 21.843], [8.992, 0.662, 17.912], [10.074, 9.939, 23.779], [7.59, 1.182, 22.027], [4.582, 10.068, 14.996], [8.234, 5.126, 16.266], [1.01, 4.871, 15.831], [6.014, 3.037, 19.222], [5.983, 5.03, 16.641], [10.126, 5.297, 17.273], [8.307, 2.795, 14.047], [0.543, 9.734, 12.251], [4.96, 2.459, 15.697], [3.376, 2.891, 16.8], [7.775, 2.821, 16.184], [3.37, 8.493, 12.915], [3.516, 3.388, 11.719], [3.621, 10.092, 20.108], [5.112, 4.782, 14.571], [7.188, 9.475, 16.409], [3.076, 8.193, 15.392], [5.991, 0.693, 15.887], [1.6, 6.77, 15.555], [5.474, 9.742, 12.95], [7.982, 7.001, 15.932], [9.834, 4.323, 14.869], [3.66, 4.425, 18.143], [9.39, 10.245, 13.236], [5.761, 3.237, 13.0], [9.829, 1.117, 14.77]]}, "structure_after_r2SCAN": {"cell_angstrom": [10.5, 10.5, 29.0], "elements": "O O O O O Si Si O O O O O O O Si O O Si O O O Si Si Si Si O O Si O O O Si O Si O O O O O O O Si O O O Si O Si O O Si Si O O Si O Si O O Si Si O O O Si O Si O O Si O Si Hf Hf Hf Hf Hf O O O O Hf O O Hf O Hf Hf Hf O O O O Hf O Hf O O O O O O O O O O O O O O O Hf Hf O Hf O Hf O O O Hf O Hf O O O O Hf O Hf O Hf Hf Hf O O O O O O O O O Hf Sn O O O Ce O O Sn O O O O Ce O Ce Sn O Ce O O O Sn O O", "tags": "111011110011111000011110100010110000011011011000010000010010110001100001212121212122212122111222111222212211211212212212111122111111212212212211111111111111111111111111", "positions_angstrom": [[4.95, 7.374, 11.189], [2.462, 7.495, 10.305], [1.902, 4.488, 9.959], [6.349, 4.383, 5.632], [6.778, 8.983, 9.168], [7.752, 8.046, 15.033], [3.148, 4.648, 10.945], [9.147, 8.519, 14.349], [3.03, 7.819, 5.984], [0.044, 4.913, 8.363], [0.124, 0.319, 9.781], [7.908, 2.993, 11.6], [7.958, 0.71, 9.939], [4.303, 5.189, 9.926], [3.335, 7.32, 11.678], [4.617, 9.996, 6.153], [5.6, 1.878, 5.638], [1.66, 4.864, 8.419], [2.139, 3.711, 7.387], [7.698, 9.437, 11.788], [6.352, 5.116, 11.46], [6.363, 3.479, 11.516], [2.462, 8.772, 9.291], [7.954, 4.515, 5.896], [5.576, 6.063, 10.41], [3.749, 8.804, 8.333], [10.024, 2.492, 7.318], [2.183, 3.877, 5.766], [5.957, 2.848, 10.079], [4.959, 3.397, 7.712], [7.926, 4.21, 18.193], [8.765, 1.895, 10.708], [3.728, 3.622, 5.336], [8.817, 10.15, 6.033], [9.662, 0.844, 5.301], [1.021, 2.878, 5.17], [1.15, 9.013, 8.331], [4.457, 0.722, 11.877], [6.486, 6.429, 9.156], [2.187, 6.271, 7.824], [4.45, 6.474, 14.749], [3.399, 1.727, 11.2], [5.723, 0.973, 8.111], [9.219, 8.714, 9.789], [2.458, 9.954, 10.374], [6.803, 7.678, 8.183], [1.872, 5.429, 5.357], [10.202, 9.527, 8.815], [5.679, 7.827, 7.014], [1.825, 1.482, 11.576], [5.149, 3.364, 6.084], [10.038, 2.383, 5.69], [9.385, 9.998, 7.534], [8.171, 4.303, 7.512], [5.798, 0.552, 6.529], [3.657, 1.855, 9.568], [9.48, 3.697, 8.26], [8.848, 3.365, 5.15], [9.505, 1.305, 12.033], [4.233, 8.568, 6.819], [7.882, 9.591, 10.194], [9.37, 2.968, 9.679], [7.244, 10.468, 6.149], [8.555, 5.945, 5.38], [9.135, 7.288, 6.099], [3.001, 5.777, 12.111], [5.059, 2.257, 8.867], [8.223, 7.359, 7.458], [0.26, 7.228, 6.277], [1.817, 6.752, 6.312], [8.934, 8.699, 5.298], [1.122, 0.111, 11.082], [0.984, 0.688, 23.238], [2.571, 4.145, 19.666], [3.579, 2.438, 22.153], [10.348, 7.328, 19.54], [8.827, 5.938, 22.13], [7.432, 4.443, 14.332], [2.462, 4.186, 21.857], [1.23, 0.572, 18.384], [7.707, 4.189, 21.845], [0.286, 0.782, 16.51], [4.95, 2.442, 23.626], [7.392, 9.432, 23.663], [6.244, 0.686, 23.249], [9.925, 2.385, 17.826], [3.58, 5.94, 22.15], [2.564, 9.585, 18.168], [8.825, 9.438, 22.129], [2.136, 2.435, 23.674], [9.161, 9.553, 19.985], [9.052, 5.811, 20.063], [1.675, 9.736, 16.25], [6.244, 4.188, 23.246], [10.194, 2.437, 23.605], [0.988, 4.185, 23.24], [6.196, 6.482, 18.856], [3.081, 4.016, 15.297], [0.997, 2.883, 19.722], [4.989, 0.694, 21.668], [4.989, 7.688, 21.666], [7.393, 5.938, 23.661], [2.134, 5.938, 23.667], [6.523, 0.531, 17.723], [7.708, 7.687, 21.842], [10.236, 0.691, 21.648], [7.158, 0.476, 13.997], [3.666, 2.344, 20.09], [10.237, 7.692, 21.65], [3.861, 8.092, 17.594], [9.12, 7.701, 18.067], [6.246, 7.685, 23.245], [5.824, 4.592, 18.511], [7.392, 2.439, 23.663], [0.988, 7.689, 23.237], [1.404, 8.402, 19.13], [3.577, 9.441, 22.149], [4.948, 9.441, 23.621], [6.596, 8.069, 13.885], [2.133, 9.438, 23.67], [5.014, 0.878, 19.494], [8.812, 2.347, 19.989], [7.879, 2.098, 18.017], [6.204, 9.241, 19.453], [10.195, 5.939, 23.604], [4.948, 5.939, 23.626], [3.756, 5.883, 19.994], [7.885, 9.161, 18.32], [1.508, 2.382, 16.266], [4.808, 7.701, 19.462], [1.05, 5.513, 19.35], [9.956, 4.176, 19.198], [8.825, 2.439, 22.13], [10.259, 0.943, 19.576], [2.461, 0.69, 21.855], [10.236, 4.186, 21.652], [3.855, 0.826, 17.786], [2.463, 7.692, 21.856], [4.987, 4.192, 21.667], [9.099, 0.231, 17.762], [10.192, 9.444, 23.603], [7.708, 0.687, 21.852], [4.658, 9.78, 14.899], [8.325, 4.8, 16.2], [1.111, 4.5, 15.737], [6.134, 2.593, 19.104], [6.071, 4.689, 16.573], [10.219, 4.907, 17.167], [8.389, 2.572, 13.943], [0.482, 9.633, 12.192], [5.076, 2.097, 15.557], [3.476, 2.463, 16.647], [7.833, 2.521, 16.064], [3.304, 8.358, 12.882], [3.541, 3.298, 11.703], [3.733, 9.623, 19.93], [5.189, 4.525, 14.552], [7.263, 9.104, 16.223], [3.056, 7.888, 15.319], [6.109, 0.352, 15.761], [1.611, 6.403, 15.447], [5.446, 9.515, 12.866], [8.011, 6.645, 15.739], [9.929, 3.992, 14.773], [3.779, 3.956, 17.996], [9.285, 10.044, 13.164], [5.809, 3.017, 12.93], [9.865, 0.809, 14.682]]}, "run_times": ["melt and quench of 2 cells with the learned potential PET-MAD, 64 runs (168 atoms): 2,200 to 5,643 s each on 4 vCPUs (AMD EPYC, Intel Xeon).", "r²SCAN relaxation, 127 runs (168 atoms): 482 to 7,716 s each on 16 vCPUs (AMD EPYC, Intel Xeon).", "HSE06 single point, 4 runs (168 atoms): 494 to 1,278 s each on 16 vCPUs (AMD EPYC, Intel Xeon)."]}